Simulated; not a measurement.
{"formula": "Li3VF6", "space_group": "Pna2_1", "property": "electric field gradients and quadrupole couplings", "method": {"name": "r²SCAN+U (U = 1 eV on V)", "program": "dft", "known_error": "In our tests on 74 crystals, none a known magnet or with a U, 83 quadrupole couplings lay typically 10% from the measured ones, but small ones can be far off, and in four salts with nearly degenerate d orbitals Fe's Mössbauer splittings were mostly 1.6 to 3 times too large."}, "notes": ["The gradients are for atoms at rest. Vzz is the tensor's principal value of largest size. A coupling is the size of eQVzz/h, for the isotope's tabulated quadrupole moment Q (Stone, IAEA, INDC(NDS)-0833, 2021). A site's number counts its element's sites in the structure's order.", "The gradients are those of the magnetic state, whose order, uneven filling of the orbitals or slight distortion can give a site a gradient or an asymmetry that the structure's symmetry forbids. Where it makes a site's atoms differ, the largest is given. An NQR line leaves out the hyperfine field of that order, which would split it.", "The remaining notes are on the crystal's structure and ground state.", "In our tests on five chlorides and bromides, the gap in r²SCAN with a U was up to 1.5 eV too narrow. We have tested no fluoride, whose gap may be several eV too narrow.", "r²SCAN+U can choose the wrong magnetic order, or give one to a crystal that really has none."], "caution": "The crystal's structure or ground state is in some doubt; see the notes after the results.", "values": {"sites": {"Li1": {"Vzz_1e21_V_per_m2": 0.018, "asymmetry": 0.62, "isotope": "7Li", "quadrupole_coupling_size_MHz": 0.017, "highest_NQR_line_MHz": 0.009}, "Li2": {"Vzz_1e21_V_per_m2": -0.066, "asymmetry": 0.5, "isotope": "7Li", "quadrupole_coupling_size_MHz": 0.064, "highest_NQR_line_MHz": 0.033}, "Li3": {"Vzz_1e21_V_per_m2": 0.024, "asymmetry": 0.55, "isotope": "7Li", "quadrupole_coupling_size_MHz": 0.023, "highest_NQR_line_MHz": 0.012}, "V": {"Vzz_1e21_V_per_m2": 8.45, "asymmetry": 0.68, "Vzz_axis": "at 55° to its shortest bond (to F)", "isotope": "51V", "quadrupole_coupling_size_MHz": 10.6, "highest_NQR_line_MHz": 2.17}, "F1": {"Vzz_1e21_V_per_m2": 4.86, "asymmetry": 0.14}, "F2": {"Vzz_1e21_V_per_m2": 5.79, "asymmetry": 0.75}, "F3": {"Vzz_1e21_V_per_m2": 5.66, "asymmetry": 0.11}, "F4": {"Vzz_1e21_V_per_m2": 5.04, "asymmetry": 0.5}, "F5": {"Vzz_1e21_V_per_m2": 5.76, "asymmetry": 0.12}, "F6": {"Vzz_1e21_V_per_m2": 5.63, "asymmetry": 0.23}}}, "structure": {"cell": {"a": 9.477, "b": 8.46, "c": 5.01}, "sites": [["Li", "4a", 0.1014, 0.0559, 0], ["Li", "4a", 0.1246, 0.6351, 0.4931], ["Li", "4a", 0.1496, 0.4473, 0.9959], ["V", "4a", 0.1288, 0.2593, 0.498], ["F", "4a", 0.0097, 0.4191, 0.6779], ["F", "4a", 0.0202, 0.0918, 0.6519], ["F", "4a", 0.0221, 0.2555, 0.1669], ["F", "4a", 0.2311, 0.4389, 0.3495], ["F", "4a", 0.241, 0.2639, 0.82], ["F", "4a", 0.2505, 0.1072, 0.3135]], "relaxed_in": "r²SCAN+U (U = 1 eV on V)", "starting_structure": "a calculated one from the Materials Cloud three-dimensional crystals database, as copied in the data set Massive Atomic Diversity"}, "ground_state": {"method": "r²SCAN+U", "program": "dft", "energy_above_hull_meV_per_atom": 0, "magnetic_order": "ferromagnetic", "kind_of_order_is_decided_in_this_method": false}, "notes_on_the_results": {"notes": ["By Löwdin's projections, V's d orbitals hold 3.08 electrons, and dxy + dx²−y² − (dxz + dyz)/2 − dz² is +0.48, with z along the axis of Vzz. These counts move charge from anions to cations, so they compare only between sites with like neighbours, and to about 0.03 electron. A positive imbalance makes Vzz more positive, but uneven p orbitals, which aren't counted, often outweigh it.", "The remaining notes are on the crystal's structure and ground state.", "The magnetic order is undecided, since the lowest states are too close to rank with confidence.", "The gap depends on the order: in r²SCAN+U and on the same k-points, another state, with opposed spins and no net moment, has a gap that is 0.06 eV wider.", "The electrons with a U may settle in several states, and this is the lowest that a search found in this cell."]}, "run_times": {"this_property": ["r²SCAN+U single point with electric field gradients (40 atoms, 108 k-points, spin-polarised): 91 s on 16 vCPUs (AMD EPYC).", "r²SCAN+U single point (40 atoms, 108 k-points, spin-polarised): 1.7 min on 16 vCPUs (AMD EPYC).", "Together these used 52 vCPU-minutes."]}}